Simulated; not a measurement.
{"formula": "BaB5O7F3", "space_group": "Cmc2_1", "property": "refractive index and optical absorption", "method": {"name": "r²SCAN by independent particles, moved to HSE06's gap, without excitons, local fields, phonons or spin–orbit coupling", "program": "dft", "known_error": "In our tests on 54 crystals with direct gaps over 1.2 eV, it missed the refractive index measured below the gap by 3% on average, while Abbe numbers were about a quarter too high, and absorption near the edge was often only half the measured."}, "notes": ["The onsets share the error of HSE06's gap. In our tests on 19 crystals other than halides to which it gave over 6 eV, HSE06 missed the measured gap, mostly an edge of absorption, by 0.65 eV on average, and was usually too narrow.", "The remaining notes are on the crystal's structure and ground state.", "The gap in r²SCAN is typically 20 to 30% too narrow, by our tests."], "values": {"refractive_index_at_long_wavelengths": 1.52, "electronic_permittivity": 2.3, "refractive_index_at_589_nm": 1.53, "refractive_index_at_589_nm_by_polarisation": {"along a": 1.55, "along b": 1.49, "along c": 1.54}, "birefringence_at_long_wavelengths": 0.062, "birefringence_at_589_nm": 0.064, "abbe_number": 96, "onset_of_direct_absorption_at_1_per_μm_eV": 9.19, "onset_above_band_gap_eV": 0.72, "onset_of_direct_absorption_at_10_per_μm_eV": 9.68, "direct_absorption_at_589_nm_per_μm": 0, "efficiency_of_an_ideal_solar_cell_0.5_μm_thick_by_direct_absorption_percent": 0.0}, "structure": {"cell": {"a": 10.194, "b": 9.026, "c": 8.27}, "sites": [["Ba", "4a", 0, 0.2527, 0], ["B", "4a", 0, 0.327, 0.3905], ["B", "8b", 0.1356, 0.1524, 0.5814], ["B", "8b", 0.2294, 0.2633, 0.3262], ["O", "4a", 0, 0.1995, 0.5112], ["O", "8b", 0.1129, 0.3245, 0.2845], ["O", "8b", 0.1579, 0.2224, 0.7368], ["O", "8b", 0.2388, 0.1867, 0.4683], ["F", "4a", 0, 0.4579, 0.4841], ["F", "8b", 0.1301, -0.0032, 0.6017]], "relaxed_in": "r²SCAN", "starting_structure": "a guess, made by putting other elements into another crystal's structure, and relaxing or resizing it with learned potentials"}, "ground_state": {"method": "r²SCAN", "program": "dft", "energy_above_hull_meV_per_atom": 2, "magnetic_order": "none"}, "notes_on_the_results": {"notes": ["Every transition is moved up by 1.20 eV, which makes the least direct gap 8.48 eV, as in HSE06. That is also its band gap.", "The transition across r²SCAN's least direct gap, at Γ, is weak: its Kane energy 2|p|²/m is 0.03 eV, as a mean over polarisations (0.10 along a, 0.00 along b and 0.00 along c). The first transition at that point whose mean Kane energy is 1 eV or more lies 0.70 eV higher.", "Direct absorption that is under 1 per μm, but can still matter in a thick piece, begins at the least direct gap of 8.48 eV.", "Some polarisation reaches 1 per μm at 9.16 eV, and at 9.38 eV all of them do, a spread of 0.22 eV. By axis, it is first reached at 9.16 eV along a, 9.38 eV along b and 9.20 eV along c.", "Up to 15 eV, the mean ε₂, smoothed, has a peak of 2.1 at 11.8 eV."]}, "run_times": {"this_property": ["HSE06 single point with band energies (32 atoms, 3×3×3 k-mesh, bands at 5 k-points): 35 s on 16 vCPUs (AMD EPYC).", "r²SCAN single point with independent-particle optics, 2 runs (32 atoms, 48 k-points): 38 s (1 k-point for the optics, 76 empty bands) and 9.0 min (108 empty bands) on 4 vCPUs (AMD EPYC).", "Together these used 48 vCPU-minutes."]}}